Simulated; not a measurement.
{"formula": "CuMg2F6", "space_group": "P4_2/mnm", "property": "band gap and magnetic moments under pressure", "method": {"name": "r²SCAN, from cells of slightly less and more volume with the shape and atoms relaxed, at 0 K", "program": "dft", "known_error": "In our tests of r²SCAN on nine mostly stiff crystals without moments, the gap's dE/d ln V was on average 1.0 eV from the measured one and its dE/dP 7 meV per GPa, though a soft crystal's error per GPa can be many times that, and those tests say nothing of a magnet's slopes."}, "notes": ["The remaining notes are on the crystal's structure and ground state.", "r²SCAN can choose the wrong magnetic order, or give one to a crystal that really has none."], "caution": "Some of these results are doubtful; see the notes after them.", "structure": {"cell": {"a": 4.581, "c": 9.387}, "sites": [["Cu", "2a", 0, 0, 0], ["Mg", "4e", 0, 0, 0.3317], ["F", "4f", 0.2982, 0.2982, 0], ["F", "8j", 0.2996, 0.2996, 0.3282]], "relaxed_in": "r²SCAN", "starting_structure": "a calculated one from the Alexandria database"}, "values": {"gap_slope_with_pressure_meV_per_GPa": 3.6, "gap_slope_with_log_volume_eV": -0.4, "least_direct_gap_slope_with_log_volume_eV": -0.4, "log_moment_slope_with_log_volume": 0.01, "hydrostatic_bulk_modulus_GPa": 112}, "ground_state": {"method": "r²SCAN", "program": "dft", "energy_above_hull_meV_per_atom": 25, "band_gap_eV": 1.11, "magnetic_order": "antiferromagnetic"}, "notes_on_the_results": {"notes": ["With 2% less and more volume (steps of 0.02 in ln V), and the shape and atoms relaxed, in the same magnetic order, the pressure changes by +2.34 and −2.14 GPa, which is a bulk modulus of 112 GPa. Each 1% of volume changes a by 0.35% and c by 0.30%.", "The r²SCAN gap changes by +8 meV when squeezed and by −8 meV when stretched, so dE/d ln V is −0.40 eV and dE/dP is 3.6 meV per GPa.", "The gap stays direct, so the least direct gap has nearly the same slope.", "The integral of the spin density's size, which is 0.12 μB per atom, changes by −0.02% when squeezed and by +0.02% when stretched, so d ln m/d ln V is 0.01.", "Its elastic constants didn't settle whether the structure is mechanically stable, and these results are for it with its symmetry kept.", "A slope of under 1 eV in the volume is within the method's error, so even its sign is unsure.", "The remaining notes are on the crystal's structure and ground state.", "Learned potentials relaxed some other structures of this formula and put them higher, and DFT didn't calculate them, so one may still be lower.", "Without a U, the gap in r²SCAN of a compound with moments on an open d shell can be several times too narrow."]}, "run_times": {"this_property": ["r²SCAN relaxation in a fixed cell, 6 runs (36 atoms, 108 k-points, spin-polarised): from 44 s (1 step) to 94 s (3 steps) on 16 vCPUs (AMD EPYC), summing to 6.8 min.", "r²SCAN single point with band energies, 3 runs (36 atoms, 108 k-points, spin-polarised): from 53 s (bands at 41 k-points) to 64 s (bands at 50 k-points) on 16 vCPUs (AMD EPYC), summing to 2.9 min.", "Together these used 2.6 vCPU-hours."]}}